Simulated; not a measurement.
{"formula": "Sr2Co3O8", "space_group": "P-1", "property": "electronic permittivity and Born charges", "method": {"name": "HSE06 perturbation theory, with the ions held, on the structure from r²SCAN+U (U = 2.3 eV on Co), in its magnetic order and averaged over that order's domains", "program": "dft", "known_error": "In our tests of HSE06 on 15 magnetic insulators, beside four in which it gave no value or didn't finish, the electronic permittivity was typically 6% from the measured one, and no crystal's mean error was much over 10%, except in two compounds of Eu, whose values were 20 and 51% too high."}, "notes": ["The indices and the reflectance, at normal incidence, hold well below the gap and above the vibrations, and the polarisability is by Clausius and Mossotti's relation. A single permittivity is a mean over directions, and the single index and the reflectance follow from the mean electronic permittivity. The principal indices are listed lowest first, and the birefringence is their spread.", "Tensors have x along a and y in the plane of a and b, and a Born tensor is that of the atom at its site's listed position, with a row for each direction of the field. An element's sites are numbered in the structure's order.", "The structure's stability wasn't tested in HSE06.", "The remaining notes are on the crystal's structure and ground state.", "In our tests on oxides, the gap in r²SCAN with a U missed measured ones by 0.5 eV on average, and was about as often too wide as too narrow.", "r²SCAN+U can choose the wrong magnetic order, or give one to a crystal that really has none.", "With a U, an order of the d orbitals can distort a crystal far more than it really does."], "caution": "Some of these results are doubtful; see the notes after them.", "values": {"electronic_permittivity": 5.83, "refractive_index": 2.41, "principal_refractive_indices": [1.977, 2.58, 2.633], "birefringence": 0.656, "reflectance_below_the_gap": 0.172, "electronic_polarisability_Å3_per_formula_unit": 23.0, "electronic_permittivity_tensor": [[6.66, 0.02, 0.03], [0.02, 6.91, 0.27], [0.03, 0.27, 3.93]], "born_charges_e": [{"site": "Sr", "mean": 2.78, "tensor": [[2.23, -0.06, 0.15], [-0.07, 2.23, 0.27], [0.02, 0.03, 3.87]]}, {"site": "Co1", "mean": 3.8, "tensor": [[6.24, -0.16, -2.45], [0.03, 3.87, -0.18], [-0.83, 0.31, 1.31]]}, {"site": "Co2", "mean": 3.57, "tensor": [[4.05, 0.11, 1.03], [0.1, 5.28, 0.48], [0.36, 0.35, 1.37]]}, {"site": "O1", "mean": -2.04, "tensor": [[-2.7, 0.8, 0.2], [0.55, -1.85, -0.68], [-0.06, -0.53, -1.58]]}, {"site": "O2", "mean": -2.14, "tensor": [[-3.04, -0.81, -0.37], [-0.75, -1.73, 0.48], [-0.41, 0.29, -1.66]]}, {"site": "O3", "mean": -2.09, "tensor": [[-2.37, -0.01, -0.34], [-0.02, -2.65, 0.05], [-0.12, -0.03, -1.25]]}, {"site": "O4", "mean": -1.97, "tensor": [[-1.28, 0.05, 0.55], [0.18, -3.22, -0.5], [0.62, -0.27, -1.41]]}]}, "structure": {"cell": {"a": 4.981, "b": 5.789, "c": 6.341, "alpha": 115.2, "beta": 106.97, "gamma": 90.52}, "sites": [["Sr", "2i", 0.1788, 0.7202, 0.4477], ["Co", "1a", 0, 0, 0], ["Co", "2i", 0.4961, 0.2542, 1], ["O", "2i", 0.1101, 0.6929, 0.8268], ["O", "2i", 0.1257, 0.1282, 0.8154], ["O", "2i", 0.3981, 0.0813, 0.1831], ["O", "2i", 0.4771, 0.5818, 0.1985]], "relaxed_in": "r²SCAN+U (U = 2.3 eV on Co)", "starting_structure": "a guess, made by putting other elements into another crystal's structure, and relaxing or resizing it with learned potentials"}, "ground_state": {"method": "r²SCAN+U", "program": "dft", "energy_above_hull_meV_per_atom": 70, "magnetic_order": "ferrimagnetic", "kind_of_order_is_decided_in_this_method": false}, "notes_on_the_results": {"notes": ["Where the gap without exact exchange is narrow or closed, as it is here, HSE06's electronic permittivity can be far off.", "The remaining notes are on the crystal's structure and ground state.", "The crystal's relaxation began in space group C2/m with 13 atoms in the primitive cell, and didn't keep that symmetry.", "Learned potentials relaxed some other structures of this formula and put them higher, and DFT didn't calculate them, so one may still be lower.", "The magnetic order is undecided, since the lowest states are too close to rank with confidence.", "The gap depends on the order: in r²SCAN+U and on the same k-points, another state, with opposed spins and no net moment, has a gap that is 0.11 eV wider."]}, "run_times": {"this_property": ["HSE06 single point (13 atoms, 36 k-points, spin-polarised): 4.3 min on 16 vCPUs (AMD EPYC).", "HSE06 DFPT permittivity and Born charges with their ground state (13 atoms, 36 k-points, further k-points of its own for the field's response, spin-polarised): 6.4 min on 16 vCPUs (AMD EPYC).", "Together these used 2.9 vCPU-hours."]}}